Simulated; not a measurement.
{"formula": "EuPdPt", "space_group": "Imma", "property": "electric field gradients and quadrupole couplings", "method": {"name": "r²SCAN", "program": "our DFT code", "known_error": "These runs use our DFT code's usual PAW data, as the ground state did."}, "notes": ["The gradients are for atoms at rest. Vzz is the tensor's principal value of largest size. A coupling is the size of eQVzz/h, for the isotope's tabulated quadrupole moment Q (Stone, IAEA, INDC(NDS)-0833, 2021).", "Spin–orbit coupling is left out, which can move the gradients at and beside Eu and Pt. In our tests it moved some heavy elements' by next to nothing, and Bi's in Bi₂Se₃ by over half.", "We haven't compared a gradient at Eu with measurement, so the known error doesn't cover it.", "We haven't compared a gradient at Pt with measurement, so the known error doesn't cover it.", "The gradients are those of the magnetic state, whose order, uneven filling of the orbitals or slight distortion can give a site a gradient or an asymmetry that the structure's symmetry forbids. Where it makes a site's atoms differ, the largest is given. An NQR line leaves out the hyperfine field of that order, which would split it.", "The remaining notes are on the crystal's structure and ground state.", "r²SCAN puts Eu's filled 4f levels too high, which narrows the gap of a compound of divalent Eu or closes it, and its volume can be 5% too small.", "r²SCAN can choose the wrong magnetic order in a metal."], "caution": "Some of these results are doubtful; see the notes after them.", "values": {"sites": {"Eu": {"Vzz_1e21_V_per_m2": 0.99, "asymmetry": 0.75, "isotope": "151Eu", "quadrupole_coupling_size_MHz": 21.7, "highest_NQR_line_MHz": 5.97}, "Pd": {"Vzz_1e21_V_per_m2": -11.6, "asymmetry": 0.08, "isotope": "105Pd", "quadrupole_coupling_size_MHz": 185, "highest_NQR_line_MHz": 55.3}, "Pt": {"Vzz_1e21_V_per_m2": -26.6, "asymmetry": 0.03, "Vzz_axis": "at 32° to its shortest bond (to Pt)"}}}, "structure": {"cell": {"a": 5.482, "b": 5.468, "c": 7.763}, "sites": [["Eu", "4e", 0, 0.25, 0.6267], ["Pd", "4c", 0.25, 0.25, 0.25], ["Pt", "4a", 0, 0, 0]], "relaxed_in": "r²SCAN", "starting_structure": "a guess, made by putting other elements into another crystal's structure, and relaxing or resizing it with learned potentials"}, "ground_state": {"method": "r²SCAN", "program": "our DFT code", "energy_above_hull_meV_per_atom": 0, "magnetic_order": "ferromagnetic"}, "notes_on_the_results": {"notes": ["Among the atoms of Pt, Vzz lies along 2 different directions.", "By Löwdin's projections in our DFT code, Pt's d orbitals hold 9.02 electrons, and dxy + dx²−y² − (dxz + dyz)/2 − dz² is +0.11, with z along the axis of Vzz. These counts move charge from anions to cations, so they compare only between sites with like neighbours, and to about 0.03 electron. A positive imbalance makes Vzz more positive, but uneven p orbitals, which aren't counted, often outweigh it.", "The gradient at Pd and Pt is what is left of large parts that cancel. In our repeats of gradients over 0.3 × 10²¹ V/m² that passed our other checks, our DFT code's and VASP's sizes differed by over a quarter at 3 of 36 sites of Pd.", "At Eu and Pd, a coarser mesh of k-points may change the gradient by up to a quarter, or by 0.04 × 10²¹ V/m² where it is small.", "The remaining notes are on the crystal's structure and ground state.", "Spin–orbit coupling takes the ground state's density of states at the Fermi level from 0.85 to 1.20 per eV per atom. So large a change may come from a sharp peak, and is then unreliable."]}, "run_times": {"this_property": ["Our DFT code, r²SCAN single point with electric field gradients (6 atoms, 15×15×15 k-mesh, spin-polarised): 70 s on 16 vCPUs (Intel Xeon).", "Our DFT code, r²SCAN single point with electric field gradients on a coarser k-mesh as a check (6 atoms, 1,536 k-points, spin-polarised): 5.7 min on 4 vCPUs (Intel Xeon).", "Our DFT code, r²SCAN single point (6 atoms, 9×9×9 k-mesh, spin-polarised): 3.1 min on 4 vCPUs (Intel Xeon).", "Together these used 54 vCPU-minutes."]}}